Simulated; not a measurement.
{"subject": "AlAs with Ge on 6.25% of the Al sites (1.4×10²¹ cm⁻³)", "series": ["Dopants on 6.25% of the Al sites of AlAs (1.4×10²¹ cm⁻³)", "Ge on Al in AlAs"], "host": {"name": "AlAs", "space_group": "F-43m", "conventional_vectors_ang": {"a": [5.679, 0.0, 0.0], "b": [0.0, 0.0, 5.679], "c": [0.0, -5.679, 0.0]}, "about": "Its lattice was relaxed beforehand in our DFT code, with r²SCAN.", "conduction_edge_at": "X", "valence_edge_at": "Γ"}, "cell": {"about": "One neutral dopant in a periodic cell with the undoped lattice, so the dopants form an ordered array, all of them substitutional, with no pairs, clusters or compensating defects. It doesn't show whether so much can be dissolved, or how much of it would be active in a real sample. In particular, one neutral dopant can't form a negative DX centre by taking another's electron.", "formula": "Al15As16Ge", "nearest_dopants_apart_ang": 9.8, "vectors_ang": [[-5.679, 5.679, 5.679], [5.679, -5.679, 5.679], [5.679, 5.679, -5.679]]}, "structure": {"method": "r²SCAN in VASP 6.6.1 (our patched build), on a k-mesh of 3×3×3, through Γ, with our own optimiser. PBEsol first relaxed 6 starts with no symmetry in a cell of 64 atoms: the dopant on its site, with its neighbours moved out or in, with a bond broken in either of two ways, and shaken. r²SCAN then relaxed the lowest few there, each with the symmetry that it nearly had, and the best once more with no symmetry and a bond stretched. The lowest, and up to three others that might be lower at this concentration, were then relaxed in this cell. A form with less symmetry is taken only if it's lower by about 0.03 eV. In r²SCAN, a dopant whose valence differs from the replaced atom's began with a moment, and unless one is given lost it, or was lower without it. A hybrid's own relaxation, which wasn't run, might trap a carrier that this leaves free.", "site": "Al site, beside 4 As", "point_group": "-43m", "keeps_the_site's_symmetry": true, "dopant's_move_ang": 0.0, "bonds_ang": ["As 2.535", "As 2.535", "As 2.535", "As 2.535"], "the_replaced_atom's_bonds_ang": ["As 2.459", "As 2.459", "As 2.459", "As 2.459"], "atoms_near_the_dopant_ang": ["Ge 0.000 0.000 0.000", "As 1.464 -1.464 -1.464", "As -1.464 -1.464 1.464", "As -1.464 1.464 -1.464", "As 1.464 1.464 1.464", "Al 0.006 -2.852 2.852", "Al 0.006 2.852 -2.852", "Al -2.852 0.006 2.852", "Al 2.852 2.852 -0.006", "Al 2.852 -0.006 2.852", "Al -2.852 2.852 0.006", "Al -0.006 2.852 2.852", "Al -0.006 -2.852 -2.852", "Al 2.852 0.006 -2.852", "Al 2.852 -2.852 0.006", "Al -2.852 -0.006 -2.852", "Al -2.852 -2.852 -0.006"]}, "lattice_strain": {"method": "r²SCAN in VASP 6.6.1 (our patched build): the doped cell's stress, less the undoped cell's and corrected for the plane waves' cutoff and the forces left on its atoms, over the host's stiffness. This is the strain that would free the cell, to first order, averaged over the dopant's orientations. It includes the free carriers' own effect. The bands below are at the undoped lattice, and the gap's further change is the undoped host's under this strain, in r²SCAN.", "known_error": "Against measured lattices, for 17 dopants in Si, Ge, diamond, GaAs, GaSb and two oxides, the median error in the strain over the dopants' density was 0.25 Å³, or 9%, with every sign right, which passed our check. In those oxides, Nb's in SrTiO₃ was 1% too large, and Sn's in In₂O₃ 37% too small. It has no layered host.", "mean_linear_strain_percent": 0.232, "linear_strain_over_the_dopants'_density_ang3": 1.7, "gap's_further_change_eV": 0.011}, "bands": {"method": "Each method is a self-consistent run in VASP 6.6.1 (our patched build) on the structure above, with a Gaussian smearing of 0.08 eV and no spin–orbit coupling. Our own script unfolds its orbitals by projecting them on the host's Bloch states. A doped cell's band edge is where most of the weight of the host's edge state has gone, so the dopant's own states may lie in the gap beyond it. Where the dopant splits degenerate states, an edge or valley is the mean of those that fold onto one k-point of the cell. Changes are from the same cell with no dopant, and an edge's own shift is against the mean potential at the cores of the host's atoms beyond the dopant's neighbours. A share on an atom is that of the weight within all the atoms' spheres. Carriers count as free where over half of their orbital (or 35%, if that gives a whole number of them) lies on the host's few states nearest the edge, or nearly all on its nearest dozen, and the edge itself holds some. Two filled orbitals that share one such state evenly count as one. The plane waves reach 430 eV, with the PAW files Al_GW, As_GW and Ge_d_GW. Levels are from the doped cell's valence edge, and their ranges are over the k-points that were run. The dopant's own are the states with over a quarter of their weight on it, within the energies that were looked at.", "known_error": "Which of a dopant's carriers are bound, and its own levels, weren't checked against measurements, and one dopant in a cell can't be a mixture of charge states. Mo on 6.25% of In₂O₃'s In sites has no free electrons here in HSE06, though measured Mo-doped films have 2 to 5×10²⁰ cm⁻³. In our tests on F in ZnO and Al in Si, a cutoff of 620 eV with finer grids moved the meta-GGAs' change of gap, Fermi level and mass by at most 1%. For Al in 54 atoms of Si, a finer k-mesh moved HSE06's by 3%, 1% and under 1%. The array's shape matters. For 147 dopants in two shapes of cell, scaled to one concentration, r²SCAN's change of gap differed by a median of 0.012 eV (28% of it), and for one in ten by over 0.04 eV, or more than its own size.", "HSE06, a screened hybrid": {"k_mesh": "2×2×2, shifted off Γ", "spin": "It was started with a moment, and the array's moments are all parallel. An edge's level is the two spins' mean.", "outcome": "It gives no free carriers.", "moment_bohr_magnetons": {"cell": 0.96, "in_the_dopant's_sphere": 0.15, "in_its_neighbours'": 0.24}, "undoped_gap_eV": 2.085, "gap_change_eV": -0.011, "conduction_edge": {"shift_eV": -0.043, "weight_kept_percent": 99, "on_the_dopant_percent": 6.5, "minority_spin_over_majority_eV": 0.052}, "valence_edge": {"shift_eV": -0.033, "weight_kept_percent": 99, "on_the_dopant_percent": 1.5, "minority_spin_over_majority_eV": 0.028}, "gap_between_the_cell's_filled_and_empty_bands_at_the_k_points_run_eV": 0.112, "impurity_bands_in_the_gap": [{"spin": "majority", "range_at_its_few_k_points_eV": [1.51, 1.89], "on_the_dopant_percent": 30, "on_its_neighbours_percent": 42, "can_hold_electrons": 1}], "energies_looked_at_eV": [-1.0, 4.9], "notes": ["The cell's own gap is narrower than that between these edges, since other states lie between them.", "Its k-mesh is too coarse to give a wide band's mean level or filling, and may part one such band into several entries."]}, "r²SCAN, a meta-GGA": {"k_mesh": "6×6×6, shifted off Γ", "spin": "It was started with a moment, and the array's moments are all parallel. An edge's level is the two spins' mean.", "outcome": "The dopant mixes so strongly with the host's conduction band that its electrons are neither clearly free nor clearly bound, so they are given no number, Fermi level or mass.", "moment_bohr_magnetons": {"cell": 0.74, "in_the_dopant's_sphere": 0.12, "in_its_neighbours'": 0.19}, "undoped_gap_eV": 1.807, "gap_change_eV": -0.009, "conduction_edge": {"shift_eV": -0.043, "weight_kept_percent": 99, "on_the_dopant_percent": 7.1, "minority_spin_over_majority_eV": 0.028}, "valence_edge": {"shift_eV": -0.034, "weight_kept_percent": 99, "on_the_dopant_percent": 1.4, "minority_spin_over_majority_eV": 0.02}, "impurity_bands_in_the_gap": [{"spin": "majority", "mean_eV": 1.68, "range_eV": [1.4, 1.79], "filled_percent": 86, "on_the_dopant_percent": 30, "on_its_neighbours_percent": 43, "can_hold_electrons": 1}], "dopant's_own_levels": [{"shell": "s", "lies": "in the gap", "spin": "majority", "mean_eV": 1.68, "range_eV": [1.4, 1.79], "filled_percent": 86, "on_the_dopant_percent": 30}, {"shell": "s", "lies": "in the conduction band", "spin": "minority", "mean_eV": 1.9, "range_eV": [1.63, 2.03], "filled_percent": 13, "on_the_dopant_percent": 29}], "energies_looked_at_eV": [-1.0, 4.5]}, "TASK, a meta-GGA made for band gaps": {"k_mesh": "6×6×6, shifted off Γ", "spin": "It was started with a moment, and the array's moments are all parallel. An edge's level is the two spins' mean.", "outcome": "It gives no free carriers.", "moment_bohr_magnetons": {"cell": 0.97, "in_the_dopant's_sphere": 0.21, "in_its_neighbours'": 0.26}, "undoped_gap_eV": 2.451, "gap_change_eV": -0.022, "conduction_edge": {"shift_eV": -0.049, "weight_kept_percent": 98, "on_the_dopant_percent": 8.2, "minority_spin_over_majority_eV": 0.067}, "valence_edge": {"shift_eV": -0.028, "weight_kept_percent": 99, "on_the_dopant_percent": 1.3, "minority_spin_over_majority_eV": 0.036}, "gap_between_the_cell's_filled_and_empty_bands_at_the_k_points_run_eV": 0.086, "conduction_band_at_the_level_that_one_electron_for_each_dopant_would_reach": {"slope_over_the_undoped_band's": 0.99, "at_each_pair_of_k_points": [1.01, 0.97], "with_only_the_seven_nearest_put_down_to_the_array": 0.92, "with_the_array's_own_slowing": 0.84, "weight_kept_percent": 86, "on_the_dopant_percent": 14.0, "mostly_in_its_shell": "p", "on_the_replaced_atom_when_undoped_percent": 3.8}, "impurity_bands_in_the_gap": [{"spin": "majority", "mean_eV": 1.98, "range_eV": [1.74, 2.08], "filled_percent": 98, "on_the_dopant_percent": 31, "on_its_neighbours_percent": 47, "can_hold_electrons": 1}, {"spin": "minority", "mean_eV": 2.39, "range_eV": [2.16, 2.49], "filled_percent": 2, "on_the_dopant_percent": 32, "on_its_neighbours_percent": 44, "can_hold_electrons": 1}], "dopant's_own_levels": [{"shell": "s", "lies": "in the gap", "spin": "majority", "mean_eV": 1.98, "range_eV": [1.75, 2.08], "filled_percent": 98, "on_the_dopant_percent": 31}, {"shell": "s", "lies": "in the gap", "spin": "minority", "mean_eV": 2.39, "range_eV": [2.16, 2.49], "filled_percent": 2, "on_the_dopant_percent": 32}], "energies_looked_at_eV": [-1.0, 5.2], "notes": ["The cell's own gap is narrower than that between these edges, since other states lie between them."]}, "LAK, a meta-GGA made for gaps and bonding": {"k_mesh": "6×6×6, shifted off Γ", "spin": "It was started with a moment, and the array's moments are all parallel. An edge's level is the two spins' mean.", "outcome": "It gives no free carriers.", "moment_bohr_magnetons": {"cell": 0.96, "in_the_dopant's_sphere": 0.17, "in_its_neighbours'": 0.25}, "undoped_gap_eV": 2.167, "gap_change_eV": -0.02, "conduction_edge": {"shift_eV": -0.051, "weight_kept_percent": 99, "on_the_dopant_percent": 7.4, "minority_spin_over_majority_eV": 0.042}, "valence_edge": {"shift_eV": -0.03, "weight_kept_percent": 99, "on_the_dopant_percent": 1.6, "minority_spin_over_majority_eV": 0.028}, "gap_between_the_cell's_filled_and_empty_bands_at_the_k_points_run_eV": 0.056, "impurity_bands_in_the_gap": [{"spin": "majority", "mean_eV": 1.85, "range_eV": [1.58, 1.95], "filled_percent": 98, "on_the_dopant_percent": 30, "on_its_neighbours_percent": 45, "can_hold_electrons": 1}], "dopant's_own_levels": [{"shell": "s", "lies": "in the gap", "spin": "majority", "mean_eV": 1.85, "range_eV": [1.58, 1.95], "filled_percent": 98, "on_the_dopant_percent": 30}, {"shell": "s", "lies": "in the conduction band", "spin": "minority", "mean_eV": 2.27, "range_eV": [2.01, 2.39], "filled_percent": 2, "on_the_dopant_percent": 29}], "energies_looked_at_eV": [-1.0, 4.6], "notes": ["The cell's own gap is narrower than that between these edges, since other states lie between them."]}, "agreement": "The methods that give one agree on the number of free carriers. At the undoped lattice the gap narrows in HSE06, TASK and LAK, and changes by no more than 0.01 eV in r²SCAN."}, "run_times": ["PBEsol relaxation of a doped cell in VASP, 6 runs (64 atoms): 260 to 420 s each on 8 vCPUs (AMD EPYC, Intel Xeon).", "r²SCAN relaxation of a doped cell in VASP, 2 runs (64 atoms): 519 to 1,629 s each on 32 vCPUs (AMD EPYC, Intel Xeon).", "r²SCAN relaxation of a doped cell in VASP (32 atoms): 218 s on 8 vCPUs (Intel Xeon).", "r²SCAN stress of the doped cell in VASP (32 atoms): 802 s on 16 vCPUs (AMD EPYC).", "r²SCAN stress of the undoped cell in VASP (32 atoms): 209 s on 16 vCPUs (AMD EPYC).", "r²SCAN bands of the doped cell in VASP (32 atoms): 576 s on 16 vCPUs (AMD EPYC).", "r²SCAN bands of the undoped cell in VASP (32 atoms): 296 s on 16 vCPUs (AMD EPYC).", "TASK bands of the doped cell in VASP (32 atoms): 519 s on 16 vCPUs (Intel Xeon).", "TASK bands of the undoped cell in VASP (32 atoms): 276 s on 16 vCPUs (AMD EPYC).", "LAK bands of the doped cell in VASP (32 atoms): 551 s on 16 vCPUs (AMD EPYC).", "LAK bands of the undoped cell in VASP (32 atoms): 307 s on 16 vCPUs (AMD EPYC).", "HSE06 bands of the doped cell in VASP (32 atoms): 821 s on 32 vCPUs (AMD EPYC).", "HSE06 bands of the undoped cell in VASP (32 atoms): 318 s on 32 vCPUs (Intel Xeon)."]}